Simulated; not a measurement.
{"formula": "BaLa2Co3O9", "space_group": "P-3", "property": "orbital make-up of the electronic states", "method": {"name": "r²SCAN+U (U = 2.3 eV on Co), with Löwdin's projections of the states", "program": "our DFT code", "known_error": "In our tests on eleven compounds of Cr to Ni, VASP's U, which acts on other orbitals than our DFT code's, gave the d states 1 to 9 points more of the valence edge, in one made the lowest empty state another band's, and moved the d states' centre up by up to 0.4 eV and the anion's p down by up to 0.6 in the five where those were compared, while another choice of orbitals often changes a share by 10 to 60% of itself."}, "notes": ["Our DFT code projects the states on free atoms' orbitals, made orthogonal by Löwdin's method, and our own script averages over energy, so counts and shares are approximate.", "A shell's centre is the mean energy of the middle 80% of its filled states, over all its element's atoms, and its marks are the means around their 10% and 90% points. Its count includes its share of the bonds, so a formally empty shell has one too.", "What a shell has below the lowest energy that is counted, as in the 2s bands of N, O and F, is left out, so its count can be short.", "Energies are from the Fermi level, and states are counted down to −12 eV, or −17 for Ba 5p. A shell may have gaps between its marks, so its centre is a mean and needn't be a level. Weight in a distant band can pull a mark far out, and the centre too.", "The U lowers the filled states of the shell that it acts on and raises the empty ones, so these figures depend on its size.", "Densities of states are of both spins, and are converged to about 5%, except beside narrow peaks and in dips. Those at the Fermi level are averaged over about 0.1 eV, so beside a steep edge they take in its tail.", "The rest of the states lies in shells that aren't named, such as most elements' outer s, or in no orbital, as between the atoms. Most metals' empty p shells aren't projected on, so their neighbours' counts and shares take in part of that weight.", "The empty d shell of Ba is projected on for the shares, and not for the counts.", "The d shells of Ba and La are wide enough to take in part of the neighbours' states, so their weight in the filled states and at the Fermi level can be too high.", "The f shell of La is empty in the free atom, so its count is mixed in from other states, and its weight in the filled states and at the Fermi level depends much on the projection.", "These states are calculated without spin–orbit coupling, which would split Ba 5p.", "The remaining notes are on the crystal's structure and ground state.", "r²SCAN+U can choose the wrong magnetic order, or give one to a crystal that really has none.", "With a U, an order of the d orbitals can distort a crystal far more than it really does."], "caution": "The crystal's structure or ground state is in some doubt; see the notes after the results.", "values": {"filled_shells": {"Ba 5p": {"electrons_per_atom": 5.9, "centre_eV": -10.22, "lower_mark_eV": -10.5, "upper_mark_eV": -7.5}, "La 5d": {"electrons_per_atom": 1.1, "centre_eV": -2.94, "lower_mark_eV": -5.4, "upper_mark_eV": -1.1}, "La 4f": {"electrons_per_atom": 0.2, "centre_eV": -1.99, "lower_mark_eV": -4.8, "upper_mark_eV": -0.7}, "Co 3d": {"electrons_per_atom": 7.0, "centre_eV": -3.56, "lower_mark_eV": -5.8, "upper_mark_eV": -0.7}, "O 2p": {"electrons_per_atom": 5.0, "centre_eV": -2.64, "lower_mark_eV": -5.4, "upper_mark_eV": -0.7}}, "states_at_the_fermi_level_per_eV_per_atom": 0.083, "mean_states_per_eV_per_atom_in_ranges_from_the_fermi_level": {"−1.5 to 0 eV": 0.9, "−0.3 to 0 eV": 0.32, "0 to 0.3 eV": 0.073, "0 to 1.5 eV": 0.1}, "shares_at_the_fermi_level_percent": {"O 2p": 63, "Co 3d": 31, "La 5d": 1, "the rest": 5}, "states_at_the_fermi_level_per_eV_per_atom_of_its_element": {"Ba 5d": 0.003, "La 5d": 0.004, "La 4f": 0.002, "Co 3d": 0.13, "O 2p": 0.087}}, "structure": {"cell": {"a": 5.487, "c": 6.685}, "sites": [["Ba", "1a", 0, 0, 0], ["La", "2d", "1/3", "2/3", 0.3337], ["Co", "1b", 0, 0, 0.5], ["Co", "2d", "1/3", "2/3", 0.8333], ["O", "3e", 0.5, 0, 0], ["O", "6g", 0.1375, 0.3415, 0.6535]], "relaxed_in": "r²SCAN+U (U = 2.3 eV on Co)", "starting_structure": "a calculated one from the Materials Project"}, "ground_state": {"method": "r²SCAN+U", "program": "our DFT code", "energy_above_hull_meV_per_atom": 48, "magnetic_order": "ferromagnetic"}, "notes_on_the_results": {"notes": ["Within 1.5 eV of the Fermi level the density of states, per eV and atom and averaged over about 0.1 eV, is highest (1.25) at the lower end of that range. Within 1.5 eV of the Fermi level it is lowest (0.070) at +0.10 eV.", "The remaining notes are on the crystal's structure and ground state.", "The crystal's relaxation began in space group C2/m with 30 atoms in the primitive cell, and didn't keep that symmetry, though it ended within 0.03 Å of some that it had lacked.", "The electrons with a U may settle in several states, and this is the lowest that a search found in this cell.", "The crystal comes out as a metal with its U, which suits insulators: a U favours moments, and an order of charges or orbitals that would open a gap can be missed."]}, "run_times": {"this_property": ["Our DFT code, r²SCAN+U single point with density of states, 2 runs (30 atoms, 175 k-points, 1,053-point k-mesh for the density of states, spin-polarised): 10 min each on 16 vCPUs (AMD EPYC).", "Of these, the runs added for the analysis of the shells (methods run: r²SCAN+U) used 2.7 vCPU-hours.", "Of these, the runs added for the analysis of the Fermi level (methods run: r²SCAN+U) used 2.8 vCPU-hours.", "A calculation may also rest on runs that weren't added for it."]}}